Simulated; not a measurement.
{"formula": "Sr0.375Ca0.625V3O7", "space_group": "Pnma", "property": "random alloy", "of": {"alloy": "Sr1-xCaxV3O7", "x": 0.625}, "method": {"name": "r²SCAN+U (U = 1 eV on V) on a special quasirandom cell of 88 atoms, at 0 K and without the entropy of mixing; the gap is HSE06's without spin–orbit coupling, from that cell's highest filled level to its lowest empty one", "program": "The DFT code, and icet 4.0 for the arrangement", "known_error": "In our tests on seven magnetic oxides of Ti or V, HSE06's gap was 0.9 to 2.2 eV wider than the measured one."}, "notes": ["The gap is that of one small arrangement, whose outermost levels may lie on a few atoms, so it can differ in a larger cell.", "In our tests two codes' mixing energies differed by up to 1.3 meV per atom, which here would be 0.06 eV in the interaction parameter.", "HSE06 can hold up the moments of an open d shell, and open a false gap in a compound that is really a metal, or make a real gap far too wide.", "r²SCAN+U can choose the wrong magnetic order for an end member, or give one to a crystal that really has none.", "The cell holds only 3 Sr atoms, so it is a rough stand-in for a random alloy.", "In so small a cell the nearest of the shared sites are filled in an ordered way, and not at random.", "The distances are means over each shared site's 7 nearest atoms.", "The formation energy is relative to fcc Ca, fcc Sr (ferromagnetic in r²SCAN, unlike the real metal; the moments lower that metal by about 8 meV per Sr atom), V's fitted energy and O₂'s fitted energy."], "caution": "Some of these results are doubtful; see the notes after them.", "values": {"band_gap_eV": 3.81, "mixing_energy_meV_per_atom": 2.6, "interaction_parameter_eV_per_shared_site": 0.124, "formation_energy_eV_per_atom": -2.715, "net_spin_moment_μB_per_atom": 0.0, "mean_sizes_of_spin_moments_in_atomic_spheres_μB": {"V": 0.7}, "density_g_per_cm3": 3.68, "volume_Å3_per_atom": 13.24, "volume_above_vegards_law_percent": -0.4, "mean_nearest_neighbour_distances_Å": {"Sr–O": 2.53, "Ca–O": 2.43}}, "structure": {"cell": {"a": 10.614, "b": 10.405, "c": 5.276}, "sites": [[{"Sr": 0.375, "Ca": 0.625}, "4c", 0.0788, 0.25, 0.2077], ["V", "4c", 0.2917, 0.25, 0.7148], ["V", "8d", 0.1873, 0.5196, 0.7221], ["O", "4c", 0.4444, 0.25, 0.7016], ["O", "8d", 0.0409, 0.5608, 0.7369], ["O", "8d", 0.2235, 0.12, 0.4816], ["O", "8d", 0.2288, 0.1202, 0.9563]], "relaxed_in": "r²SCAN+U", "starting_structure": "one between the relaxed SrV3O7 and CaV3O7, both begun in the structure of SrV3O7, which is a calculated one from the Materials Project"}, "ground_state": {"method": "r²SCAN+U", "program": "dft", "energy_above_hull_meV_per_atom": 7}, "notes_on_the_results": {"notes": ["Among measured and predicted phases the hull is of CaV2O5 (Pmmn), CaV3O7 (Pnma), V5O9 (P-1) and Sr2V3O9 (Cc), and lies 4 meV per atom below the end members in this structure, from which the mixing energy is taken.", "The cell's spins were started in the antiferromagnetic order that was found for CaV3O7, with its ions' orbitals filled as in the end members. No other start was tried, so a lower state may exist, and a real alloy's spins may be disordered. The mixing energy is taken from each end member's own lowest state, which for SrV3O7 is antiferromagnetic.", "A U can give moments to a compound with one d electron that really has none, as it does the metal SrVO₃, and VO₂, whose ions really pair. An end member here has similarly small moments, so the alloy's values may share that doubt.", "The structure is the supercell's average, in SrV3O7's symmetry, and the atoms lie up to 0.14 Å from its sites. A learned potential took the relaxation's first steps, and DFT finished it."]}, "run_times": {"this_property": ["The learned potential PET-OMat, first guess at the structure, which DFT may not use, 2 runs (44 atoms): 16 to 18 s each on 4 vCPUs (AMD EPYC).", "r²SCAN+U single point, 59 runs (spin-polarised): from 9 s (44 atoms, 16 k-points, light settings) to 55 s (44 atoms, 72 k-points) on 16 vCPUs (AMD EPYC), summing to 18 min.", "r²SCAN+U single point, 3 runs (44 atoms, light settings): from 14 s (16 k-points) to 18 s (8 k-points, spin-polarised) on 4 vCPUs (AMD EPYC), summing to 47 s.", "r²SCAN+U search for the lowest filling of the orbitals, 6 runs (44 atoms, 4 k-points, spin-polarised, light settings): 18 s to 3.2 min each on 4 vCPUs, summing to 9.5 min.", "r²SCAN+U relaxation, 5 runs (44 atoms, spin-polarised): from 21 s (12 k-points, 6 steps) to 46 s (16 k-points, 7 steps) on 16 vCPUs (AMD EPYC), summing to 2.7 min.", "r²SCAN+U single point with band energies, 2 runs (44 atoms, 72 k-points, spin-polarised): 57 s (bands at 31 k-points) and 86 s (bands at 70 k-points) on 16 vCPUs (AMD EPYC).", "r²SCAN+U single point, 64 runs (spin-polarised): from 14 s (44 atoms, 24 k-points, light settings) to 5.8 min (88 atoms, 36 k-points) on 16 vCPUs, summing to 42 min.", "r²SCAN+U single point, 3 runs (44 atoms, light settings): from 65 s (24 k-points) to 77 s (8 k-points, spin-polarised) on 4 vCPUs (Intel Xeon), summing to 3.5 min.", "r²SCAN+U relaxation, 6 runs (spin-polarised): from 28 s (44 atoms, 12 k-points, 5 steps) to 4.2 min (88 atoms, 12 k-points, 6 steps) on 16 vCPUs (Intel Xeon), summing to 8.2 min.", "r²SCAN+U single point with band energies, 4 runs (spin-polarised): from 69 s (44 atoms, 72 k-points, bands at 21 k-points) to 13 min (88 atoms, 36 k-points, bands at 48 k-points) on 16 vCPUs (Intel Xeon), summing to 28 min.", "The learned potential PET-OMat, relaxations of the shaken end members, with the choice of their supercell (88 atoms): 3.2 min on 4 vCPUs (AMD EPYC).", "icet and the learned potential PET-OMat, search for a special quasirandom structure, and its relaxation to start DFT from (88 atoms): 3.6 min on 4 vCPUs (AMD EPYC).", "HSE06 single point with band energies (88 atoms, 8 k-points, bands at 2 k-points, spin-polarised): 6.2 min on 32 vCPUs (Intel Xeon).", "Together these used 32 vCPU-hours.", "Its runs, timed or not, include those on its pure end members."]}}